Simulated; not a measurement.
{"formula": "Ca2MnAs2", "space_group": "Ibam", "property": "effective masses", "method": {"name": "r²SCAN without spin–orbit coupling or phonons, as the bare bands' conductivity masses, averaged over each edge's carriers at 300 K", "program": "The DFT code and BoltzTraP2 26.3.1", "known_error": "We have no test on magnets, whose masses depend strongly on the functional."}, "notes": ["A carrier's mass is the harmonic mean over directions.", "The distance to the next band is the least at one k-point, among the states within 0.1 eV of the edge.", "The masses are averaged over magnetic domains.", "The moments are held in their order, which a real crystal may have lost at 300 K. Another order, even of nearly the same energy, can halve or double a heavy mass.", "The remaining notes are on the crystal's structure and ground state.", "r²SCAN can choose the wrong magnetic order, or give one to a crystal that really has none."], "caution": "The crystal's structure or ground state is in some doubt; see the notes after the results.", "structure": {"cell": {"a": 6.591, "b": 12.15, "c": 6}, "sites": [["Ca", "8j", 0.1796, 0.3583, 0], ["Mn", "4a", 0, 0, 0.25], ["As", "8j", 0.2259, 0.1148, 0]], "relaxed_in": "r²SCAN", "starting_structure": "a calculated one from the Alexandria database"}, "values": {"electron_mass_mₑ": 0.68, "electron_masses_by_direction_mₑ": {"along c": 0.54, "along b": 0.54, "along a": 1.4}, "electron_density_of_states_mass_mₑ": 0.8, "effective_density_of_conduction_states_at_300_K_per_cm3": 1.8e+19, "distance_to_the_next_conduction_band_of_its_spin_eV": 0.02, "hole_mass_mₑ": 1.3, "hole_masses_by_direction_mₑ": {"along b": 0.62, "along a": 2.5, "along c": 2.7}, "hole_density_of_states_mass_mₑ": 2.1, "effective_density_of_valence_states_at_300_K_per_cm3": 7.4e+19, "distance_to_the_next_valence_band_of_its_spin_eV": 0.07}, "ground_state": {"method": "r²SCAN", "program": "dft", "energy_above_hull_meV_per_atom": 0, "magnetic_order": "antiferromagnetic"}, "notes_on_the_results": {"notes": ["The magnetic cell is twice as large as the crystal's primitive cell. That folds the bands, so the next band can be the same one, brought from another wavevector.", "The remaining notes are on the crystal's structure and ground state.", "Without a U, the gap in r²SCAN of a compound with moments on an open d shell can be several times too narrow."]}, "run_times": {"this_property": ["r²SCAN single point with band energies, 6 runs (20 atoms, 98 k-points, spin-polarised): from 46 s (bands at 36 k-points) to 1.9 min (bands at 320 k-points) on 16 vCPUs (AMD EPYC), summing to 8.9 min.", "BoltzTraP2, band interpolation and Boltzmann transport (20 atoms, 20 bands, 594 irreducible k-points): 29 s on 4 vCPUs (AMD EPYC).", "Together these used 2.4 vCPU-hours."]}}